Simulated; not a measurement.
{"formula": "SnTe", "space_group": "Fm-3m", "property": "the elastic constants, and the bulk, shear and Young's moduli, in a hybrid", "method": {"name": "small strains in a hybrid, starting from the crystal as relaxed in r²SCAN0", "program": "dft", "run_in": "r²SCAN0", "as_run": ["The DFT code strained the relaxed crystal in r²SCAN0. Its stresses are corrected for a coarse k-mesh by runs of r²SCAN."], "in_general": "The crystal is strained slightly along each independent direction, in the hybrid that relaxed it and its own magnetic order. Each cell's atoms are relaxed on a coarse k-mesh, and r²SCAN's change of stress on a fine one corrects for that, except in a magnetic or correlated insulator, or where a strain nearly closes r²SCAN's gap. The moduli are Hill's means at 0 K. The DFT code relaxes the crystal and each strained cell's atoms, and gives the stresses. Our own scripts combine them and fit the constants."}, "notes": ["The DFT code strained the relaxed crystal in r²SCAN0. Its stresses are corrected for a coarse k-mesh by runs of r²SCAN."], "caution": "Some of these results are doubtful; see the notes after them.", "values": {"bulk_modulus_in_GPa": 46, "shear_modulus_in_GPa": 32, "Young's_modulus_in_GPa": 79}, "structure": {"cell": {"a": 6.351}, "sites": [["Sn", "4a", 0, 0, 0], ["Te", "4b", 0.5, 0.5, 0.5]], "relaxed_in": "r²SCAN0", "starting_structure": "a measured one from the Crystallography Open Database"}, "notes_on_the_results": {"notes": ["Elastic constants in GPa (atoms relaxed under strains of about 1%): C₁₁ = 133, C₁₂ = 3.2, C₄₄ = 19.6.", "A polycrystal, by Hill's mean: bulk modulus 46.5 GPa, shear modulus 32.5 GPa, Young's modulus 79.1 GPa, Poisson's ratio 0.22. The crystal is so anisotropic that the mean is only a rough guide, since Reuss's and Voigt's bounds put the shear modulus between 27.2 and 37.8 GPa.", "Held at the hybrid's lattice and not its own, and with its atoms relaxed, r²SCAN gives a bulk modulus of 45.9 GPa and a shear modulus of 31.2 GPa."]}, "run_times": {"this_calculation": ["r²SCAN relaxation in a fixed cell for the elastic constants, 3 runs (2 atoms, 9×9×9 k-mesh, 1 step): 6 to 11 s each on 4 vCPUs (AMD EPYC), summing to 28 s.", "r²SCAN0 relaxation in a fixed cell for the elastic constants, 2 runs (2 atoms, 5×5×5 k-mesh, 1 step): 11 to 19 s each on 16 vCPUs (AMD EPYC).", "r²SCAN single point for the elastic constants, 4 runs (2 atoms): from 2 s (5×5×5 k-mesh) to 7 s (9×9×9 k-mesh) on 4 vCPUs (AMD EPYC), summing to 16 s.", "Together these used 11 vCPU-minutes."]}}